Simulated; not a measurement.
{"formula": "Pr(HF)(BF4)2F", "space_group": "P2_1/m", "property": "electric field gradients and quadrupole couplings", "method": {"name": "r²SCAN", "program": "our DFT code", "known_error": "In our tests on 74 crystals, 83 quadrupole couplings of various elements lay typically 10% from the measured ones, and within 25% four times in five, though small ones can be far off."}, "notes": ["The gradients are for atoms at rest. Vzz is the tensor's principal value of largest size. A coupling is the size of eQVzz/h, for the isotope's tabulated quadrupole moment Q (Stone, IAEA, INDC(NDS)-0833, 2021). A site's number counts its element's sites in the structure's order.", "Our tests had no ²H.", "Any hyperfine field from the 4f moments of Pr is left out.", "The remaining notes are on the crystal's structure and ground state.", "Pr is calculated as trivalent, with its 4f electrons held in the core, so their moment and levels are left out. Its PAW file is pslibrary's, regenerated with an added f projector that was set by agreement with VASP.", "Pr's filled 4f level can really lie above the anions' bands, and narrow the gap greatly.", "The gap in r²SCAN is usually too narrow, unless a real 4f level lies inside it."], "values": {"sites": {"Pr": {"Vzz_1e21_V_per_m2": null}, "B1": {"Vzz_1e21_V_per_m2": -0.61, "asymmetry": 0.18, "Vzz_axis": "towards a neighbouring F", "isotope": "11B", "quadrupole_coupling_size_MHz": 0.6, "highest_NQR_line_MHz": 0.302}, "B2": {"Vzz_1e21_V_per_m2": -0.14, "asymmetry": 0.39, "Vzz_axis": "towards a neighbouring F", "isotope": "11B", "quadrupole_coupling_size_MHz": 0.137, "highest_NQR_line_MHz": 0.07}, "H": {"Vzz_1e21_V_per_m2": 3.18, "asymmetry": 0.03, "isotope": "2H", "quadrupole_coupling_size_MHz": 0.22, "highest_NQR_line_MHz": 0.166}, "F1": {"Vzz_1e21_V_per_m2": 5.07, "asymmetry": 0.13}, "F2": {"Vzz_1e21_V_per_m2": 15.9, "asymmetry": 0.1}, "F3": {"Vzz_1e21_V_per_m2": 15.0, "asymmetry": 0.03}, "F4": {"Vzz_1e21_V_per_m2": 16.5, "asymmetry": 0.07}, "F5": {"Vzz_1e21_V_per_m2": 15.2, "asymmetry": 0.21}, "F6": {"Vzz_1e21_V_per_m2": 20.8, "asymmetry": 0.16}, "F7": {"Vzz_1e21_V_per_m2": 16.6, "asymmetry": 0.03}, "F8": {"Vzz_1e21_V_per_m2": 16.0, "asymmetry": 0.05}}}, "structure": {"cell": {"a": 7.192, "b": 5.928, "c": 8.756, "beta": 112.88}, "sites": [["Pr", "2e", 0.2357, 0.25, 0.1582], ["B", "2e", 0.4219, 0.25, 0.8107], ["B", "2e", 0.739, 0.25, 0.5493], ["H", "2e", 0.9453, 0.25, 0.3636], ["F", "2a", 0, 0, 0], ["F", "2e", 0.2809, 0.25, 0.8868], ["F", "2e", 0.33, 0.25, 0.6428], ["F", "2e", 0.5757, 0.25, 0.3959], ["F", "2e", 0.9192, 0.25, 0.525], ["F", "2e", 0.9522, 0.25, 0.2561], ["F", "4f", 0.2695, 0.5575, 0.3605], ["F", "4f", 0.4527, 0.5573, 0.1322]], "relaxed_in": "r²SCAN", "starting_structure": "a calculated one from the Materials Project"}, "ground_state": {"method": "r²SCAN", "program": "our DFT code", "energy_above_hull_meV_per_atom": 0, "magnetic_order_without_4f_moments": "none"}, "notes_on_the_results": {"notes": ["In 10²¹ V/m², Vzz comes out as +11.7 (asymmetry 0.07) at Pr. That isn't given as a value, since the 4f electrons are frozen as a round shell, which leaves out their own gradient.", "By Löwdin's projections, B1's p orbital along the axis of Vzz holds 0.51 electrons, and the two across it 0.50 each on average; B2's p orbital along the axis of Vzz holds 0.51 electrons, and the two across it 0.50 each on average. These counts move charge from anions to cations, so they compare only between sites with like neighbours, and to about 0.03 electron. In our tests an imbalance of under 0.2 electron followed the gradient poorly."]}, "run_times": {"this_property": ["Our DFT code, r²SCAN single point with electric field gradients (28 atoms, 144 k-points): 11 s on 16 vCPUs (AMD EPYC).", "Our DFT code, r²SCAN single point (28 atoms, 144 k-points): 19 s on 16 vCPUs (AMD EPYC).", "Together these used 8.0 vCPU-minutes."]}}